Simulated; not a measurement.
{"formula": "C19H16N4O", "space_group": "Cc", "property": "spin–orbit splittings at the band edges", "method": {"name": "r²SCAN with spin–orbit coupling", "program": "dft", "known_error": "In our tests on 11 semiconductors with no atom heavier than tellurium, r²SCAN's split-off energies were typically 5% under the measured ones (in Carrier and Wei, arXiv:cond-mat/0403409), while its gaps are usually too narrow, and its spin splittings have had only one test against measurement (Sakano et al., arXiv:1205.3005)."}, "notes": ["The bands, and so the gap, were made self-consistent with spin–orbit coupling, with no atom moved.", "Coordinates of k are in the reciprocal axes of the conventional cell.", "The remaining notes are on the crystal's structure and ground state.", "In a crystal of molecules, the gap in r²SCAN+rVV10 was typically 35 to 45% narrower than by G₀W₀ in our tests."], "structure": {"cell": {"a": 13.809, "b": 14.452, "c": 7.975, "beta": 101.12}, "sites": [["C", "4a", 0, 0.0185, 0], ["C", "4a", 0.0061, 0.3452, 0.0685], ["C", "4a", 0.0144, 0.4095, 0.9413], ["C", "4a", 0.0147, 0.2523, 0.2993], ["C", "4a", 0.0607, 0.1061, 0.6534], ["C", "4a", 0.0598, 0.328, 0.2392], ["C", "4a", 0.0811, 0.1886, 0.7456], ["C", "4a", 0.1397, 0.0454, 0.6394], ["C", "4a", 0.1375, 0.3779, 0.344], ["C", "4a", 0.1783, 0.2088, 0.8192], ["C", "4a", 0.2373, 0.0661, 0.7111], ["C", "4a", 0.2555, 0.1484, 0.8013], ["C", "4a", 0.3029, 0.4386, 0.885], ["C", "4a", 0.3592, 0.223, 0.3867], ["C", "4a", 0.3688, 0.1579, 0.2629], ["C", "4a", 0.3696, 0.3978, 0.0399], ["C", "4a", 0.4292, 0.2213, 0.5375], ["C", "4a", 0.4461, 0.0932, 0.2889], ["C", "4a", 0.4722, 0.4361, 0.0621], ["H", "4a", 0.0226, 0.2364, 0.7592], ["H", "4a", 0.0341, 0.218, 0.4214], ["H", "4a", 0.0732, 0.46, 0.9618], ["H", "4a", 0.1379, 0.0825, 0.0064], ["H", "4a", 0.1565, 0.3561, 0.4782], ["H", "4a", 0.1944, 0.2727, 0.8905], ["H", "4a", 0.2542, 0.468, 0.5429], ["H", "4a", 0.2969, 0.0198, 0.6979], ["H", "4a", 0.2993, 0.2728, 0.3665], ["H", "4a", 0.3155, 0.1573, 0.1438], ["H", "4a", 0.3311, 0.1662, 0.8574], ["H", "4a", 0.3375, 0.4093, 0.1535], ["H", "4a", 0.3711, 0.3227, 0.0211], ["H", "4a", 0.3896, 0.3286, 0.6985], ["H", "4a", 0.4527, 0.0443, 0.1884], ["H", "4a", 0.4559, 0.4293, 0.4243], ["O", "4a", 0.3019, 0.4089, 0.738], ["N", "4a", 0.1, 0.03, 0.0474], ["N", "4a", 0.182, 0.4476, 0.2899], ["N", "4a", 0.2478, 0.4903, 0.418], ["N", "4a", 0.438, 0.2773, 0.6795]], "relaxed_in": "r²SCAN+rVV10", "starting_structure": "a measured one from the Crystallography Open Database"}, "values": {"r²SCAN_gap_without_the_coupling_eV": 2.93, "r²SCAN_gap_with_the_coupling_eV": 2.93, "valence_top_at": "zone-boundary point k = (0, 1, 0)", "conduction_bottom_at": "zone-boundary point k = (0, 1, 0)", "valence_spin_splitting_meV": 0, "valence_spin_splitting_coefficient_α_eV_Å": "under 0.05", "conduction_spin_splitting_meV": 0, "conduction_spin_splitting_coefficient_α_eV_Å": "under 0.05"}, "ground_state": {"method": "r²SCAN+rVV10", "program": "dft", "energy_above_hull_meV_per_atom": 196, "magnetic_order": "none"}, "notes_on_the_results": {"notes": ["Without the coupling, neither edge is a threefold level that lies clear of the other bands, so no split-off energy is given.", "Spins at the valence edge: the band's two branches lie within 1 meV of each other. Near the zone-boundary point k = (0, 1, 0) they have no splitting that is linear in k, or one with a coefficient under 0.05 eV Å.", "Spins at the conduction edge: the band's two branches lie within 1 meV of each other. Near the zone-boundary point k = (0, 1, 0) they have no splitting that is linear in k, or one with a coefficient under 0.05 eV Å."]}, "run_times": {"this_property": ["r²SCAN single point, 2 runs (80 atoms): 14 s (12 k-points) and 53 s (60 k-points) on 16 vCPUs (Intel Xeon).", "r²SCAN single point with band energies, 2 runs (80 atoms, 12 k-points): 43 s (bands at 36 k-points) and 64 s (bands at 60 k-points) on 16 vCPUs.", "r²SCAN+SOC single point with band energies (80 atoms, 12 k-points, with a search for the band edges over many further k-points): 5.6 min on 16 vCPUs (Intel Xeon).", "Together these used 2.3 vCPU-hours."]}}